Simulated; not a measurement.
{"formula": "CeSb2", "space_group": "Cmce", "property": "Bader charges", "method": {"name": "r²SCAN+rVV10, with Bader's analysis of the density", "program": "our DFT code", "known_error": "In our tests on over 100 crystals, our DFT code's and VASP's mean charges of an element differed by 0.01 e in the median, and by about 0.3 e at most, in perchlorates, where our DFT code's match a calculation with all the electrons."}, "notes": ["Sites are numbered by element in the order of the structure's list, and are given only where an element's atoms differ by 0.05 e or more.", "A Bader charge is not an oxidation state: in a salt it's usually smaller, and in an alloy it also counts how the atoms share the space.", "Our own script averages the atoms' charges, and gives any maximum of the density on a bond between two like atoms of a non-metal or metalloid to those atoms.", "Electrons between the atoms, as in an electride, count as an atom's unless the density has a maximum there.", "The values leave out spin–orbit coupling.", "The remaining notes are on the crystal's structure and ground state.", "r²SCAN leaves the 4f electron of trivalent Ce at the Fermi level, which can make an insulator a metal. A partly filled 4f shell has several states in r²SCAN, and a calculation can end in one that is up to 0.1 eV per atom above the lowest.", "r²SCAN+rVV10 can give a metal moments that are too large, or that the real one lacks, and can choose the wrong order."], "caution": "The crystal's structure or ground state is in some doubt; see the notes after the results.", "structure": {"cell": {"a": 6.28, "b": 6.157, "c": 18.177}, "sites": [["Ce", "8f", 0, 0.1376, 0.1103], ["Sb", "8e", 0.25, 0.3746, 0.25], ["Sb", "8f", 0, 0.133, 0.4362]], "relaxed_in": "r²SCAN+rVV10", "starting_structure": "a calculated one from the Materials Project"}, "values": {"mean_charges_e": {"Ce": 1.48, "Sb": -0.74}, "charges_of_unlike_sites_e": {"Sb1": -0.53, "Sb2": -0.95}, "mean_basin_volumes_Å3": {"Ce": 22.2, "Sb": 32.8}}, "ground_state": {"method": "r²SCAN+rVV10", "program": "our DFT code", "energy_above_hull_meV_per_atom": 0, "magnetic_order": "ferromagnetic", "kind_of_order_is_decided_in_this_method": false}, "notes_on_the_results": {"notes": ["The remaining notes are on the crystal's structure and ground state.", "Only estimates put some other structures of this formula higher, so one may still be lower. They rest partly on a stored DFT result in our DFT code's r²SCAN, shifted by a fit to the scale of our DFT code's r²SCAN+rVV10, and partly on structures that a learned potential relaxed, and DFT didn't.", "The magnetic order is undecided, since the lowest states are too close to rank with confidence.", "A distortion to a lower symmetry shifts atoms by up to 0.01 Å, which is averaged out in the structure that is given."]}, "run_times": {"this_property": ["Our DFT code, r²SCAN+rVV10 single point with Bader charges, with its SCF unconverged (24 atoms, 128 k-points, spin-polarised): 35 min on 16 vCPUs (AMD EPYC).", "Our DFT code, r²SCAN+rVV10 single point with Bader charges (24 atoms, 128 k-points, spin-polarised): 80 min on 32 vCPUs (Intel Xeon).", "Together these used 52 vCPU-hours."]}}